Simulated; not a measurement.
{"formula": "BaSrNi4Si2", "space_group": "P-6m2", "property": "orbital make-up of the electronic states", "method": {"name": "r²SCAN, with Löwdin's projections of the states", "program": "our DFT code", "known_error": "In our tests on 61 crystals, our DFT code and VASP agreed within 0.05 eV on a centre and 1 point on a share nine times in ten, but another choice of orbitals often changes a share by 10 to 60% of itself, and typically moves a centre by 0.1 eV, or by 0.3 for an early metal's d and 0.7 for a metal's p."}, "notes": ["Our DFT code projects the states on free atoms' orbitals, made orthogonal by Löwdin's method, and our own script averages over energy, so counts and shares are approximate.", "A shell's centre is the mean energy of the middle 80% of its filled states, over all its element's atoms, and its marks are the means around their 10% and 90% points. Its count includes its share of the bonds, so a formally empty shell has one too.", "Energies are from the Fermi level, and states are counted down to −12 eV, or −17 for Ba 5p and Si 3p. A shell may have gaps between its marks, so its centre is a mean and needn't be a level. Weight in a distant band can pull a mark far out, and the centre too.", "Densities of states are of both spins, and are converged to about 5%, except beside narrow peaks and in dips. Those at the Fermi level are averaged over about 0.1 eV, so beside a steep edge they take in its tail.", "The rest of the states lies in shells that aren't named, such as most elements' outer s, or in no orbital, as between the atoms. Most metals' empty p shells aren't projected on, so their neighbours' counts and shares take in part of that weight.", "The empty d shells of Ba and Sr are projected on for the shares, and not for the counts.", "The d shells of Ba and Sr are wide enough to take in part of the neighbours' states, so their weight at the Fermi level can be too high.", "These states are calculated without spin–orbit coupling, which would split Ba 5p."], "structure": {"cell": {"a": 4.022, "c": 10.852}, "sites": [["Ba", "1a", 0, 0, 0], ["Sr", "1d", "1/3", "2/3", 0.5], ["Ni", "2g", 0, 0, 0.2888], ["Ni", "2h", "1/3", "2/3", 0.2263], ["Si", "2i", "2/3", "1/3", 0.2589]], "relaxed_in": "r²SCAN", "starting_structure": "a calculated one from the Open Quantum Materials Database"}, "values": {"filled_shells": {"Ba 5p": {"electrons_per_atom": 6.0, "centre_eV": -13.92, "lower_mark_eV": -14.4, "upper_mark_eV": -13.4}, "Ni 3d": {"electrons_per_atom": 9.0, "centre_eV": -1.95, "lower_mark_eV": -3.6, "upper_mark_eV": -0.8}, "Si 3p": {"electrons_per_atom": 3.5, "centre_eV": -3.39, "lower_mark_eV": -5.4, "upper_mark_eV": -0.7}}, "states_at_the_fermi_level_per_eV_per_atom": 0.62, "mean_states_per_eV_per_atom_in_ranges_from_the_fermi_level": {"−1.5 to 0 eV": 1.27, "−0.3 to 0 eV": 0.65, "0 to 0.3 eV": 0.61, "0 to 1.5 eV": 0.57}, "shares_at_the_fermi_level_percent": {"Ni 3d": 49, "Si 3p": 18, "Ba 5d": 12, "Sr 4d": 7, "the rest": 15}, "states_at_the_fermi_level_per_eV_per_atom_of_its_element": {"Ba 5d": 0.59, "Sr 4d": 0.33, "Ni 3d": 0.6, "Si 3p": 0.44}}, "ground_state": {"method": "r²SCAN", "program": "our DFT code", "energy_above_hull_meV_per_atom": 23, "magnetic_order": "none"}, "notes_on_the_results": {"notes": ["Within 1.5 eV of the Fermi level the density of states, per eV and atom and averaged over about 0.1 eV, is highest (2.59) at −1.05 eV. It stays above half of that from −2.68 to −0.83 eV, which reaches beyond those 1.5 eV. Within 1.5 eV of the Fermi level it is lowest (0.47) at +0.50 eV."]}, "run_times": {"this_property": ["Our DFT code, r²SCAN single point with density of states, 2 runs (8 atoms, 400 k-points, 2,166-point k-mesh for the density of states): 76 to 77 s each on 4 vCPUs (AMD EPYC).", "Of these, the runs added for the analysis of the shells (methods run: r²SCAN) used 5.1 vCPU-minutes.", "Of these, the runs added for the analysis of the Fermi level (methods run: r²SCAN) used 5.1 vCPU-minutes.", "A calculation may also rest on runs that weren't added for it."]}}